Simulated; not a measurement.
{"formula": "Li2Se2O7", "space_group": "Pnma", "property": "band gap", "method": {"name": "HSE06, without phonons or spin–orbit coupling, but for the values that name the coupling", "program": "dft", "known_error": "In our tests on crystals other than halides to which it gave 4 to 6 eV, HSE06 missed 14 measured band gaps by 0.4 eV on average, nearly always too narrow, and 28 edges of absorption by as much, either way."}, "notes": ["Coordinates of k are in the reciprocal axes of the conventional cell."], "caution": "The crystal's structure or ground state is in some doubt; see the notes after the results.", "values": {"band_gap_eV": 5.29, "gap_type": "direct", "valence_top_at": "Γ", "conduction_bottom_at": "Γ", "least_direct_gap_eV": 5.29, "band_gap_with_spin_orbit_eV": 5.29}, "structure": {"cell": {"a": 13.834, "b": 8.413, "c": 5.071}, "sites": [["Li", "8d", 0.1006, 0.0679, 0.0893], ["Se", "4c", 0.2801, 0.25, 0.7596], ["Se", "4c", 0.4965, 0.25, 0.8934], ["O", "4c", 0.0605, 0.25, 0.3393], ["O", "4c", 0.1852, 0.25, 0.9462], ["O", "4c", 0.3761, 0.25, 0.0108], ["O", "8d", 0.0076, 0.0882, 0.7788], ["O", "8d", 0.2054, 0.588, 0.0955]], "relaxed_in": "r²SCAN", "starting_structure": "a calculated one from the Materials Project"}, "ground_state": {"method": "r²SCAN", "program": "dft", "energy_above_hull_meV_per_atom": 17, "band_gap_eV": 3.94, "magnetic_order": "none"}, "notes_on_the_results": {"notes": ["The valence bands are as high at a point near k = (0, 0, 0.17), to within 0.01 eV.", "Spin–orbit coupling doesn't change the gap in r²SCAN on this structure, and so is taken not to change HSE06's.", "The remaining notes are on the crystal's structure and ground state.", "Learned potentials relaxed some other structures of this formula and put them higher, and DFT didn't calculate them, so one may still be lower."]}, "run_times": {"this_property": ["HSE06 single point with band energies (44 atoms, 18 k-points, bands at 7 k-points): 43 s on 32 vCPUs (AMD EPYC).", "r²SCAN+SOC single point with band energies (44 atoms, 24 k-points, with a search for the band edges over many further k-points): 39 s on 16 vCPUs (AMD EPYC).", "Together these used 33 vCPU-minutes.", "Of these, the runs added for a study of the band edges with spin–orbit coupling (methods run: r²SCAN+SOC) used 10 vCPU-minutes.", "A calculation may also rest on runs that weren't added for it."]}}